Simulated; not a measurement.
{"formula": "Sc8Ru2Ag", "space_group": "Imm2", "property": "Mössbauer parameters", "of": {"nucleus": "99Ru"}, "method": {"name": "r²SCAN", "program": "dft", "known_error": "In our tests its isomer shifts missed 11 measured ones by 0.06 mm/s on average, of a range of 1.9."}, "notes": ["The parameters are for atoms at rest. Velocities are for the γ ray of 89.4 keV. The coupling is eQVzz, for the excited level's tabulated quadrupole moment Q of +231 mb (Stone, IAEA, INDC(NDS)-0833, 2021).", "The isomer shift is against Ru metal, from the density at the nucleus by a straight line that is fitted to the measured shifts of 11 sites. Four of those are complex ions, which we calculated in salts of our own choice. We haven't compared this nucleus's calculated couplings with measured ones."], "values": {"sites": {"Ru": {"isomer_shift_mm_per_s": 0.17, "quadrupole_coupling_mm_per_s": 0.92, "Vzz_1e21_V_per_m2": 11.8, "asymmetry": 0.48, "Vzz_axis": "towards a neighbouring Sc"}}}, "structure": {"cell": {"a": 4.875, "b": 14.594, "c": 6.415}, "sites": [["Sc", "2a", 0, 0, 0], ["Sc", "2b", 0, 0.5, 0.2176], ["Sc", "4d", 0, 0.1621, 0.6309], ["Sc", "4d", 0, 0.2096, 0.0976], ["Sc", "4d", 0, 0.3873, 0.7718], ["Ru", "4d", 0, 0.3288, 0.4004], ["Ag", "2a", 0, 0, 0.4201]], "relaxed_in": "r²SCAN", "starting_structure": "a calculated one from the Alexandria database"}, "ground_state": {"method": "r²SCAN", "program": "dft", "energy_above_hull_meV_per_atom": 34, "magnetic_order": "none"}, "notes_on_the_results": {"notes": ["By Löwdin's projections, Ru's d orbitals hold 7.61 electrons, and dxy + dx²−y² − (dxz + dyz)/2 − dz² is −0.02, with z along the axis of Vzz. These counts move charge from anions to cations, so they compare only between sites with like neighbours, and to about 0.03 electron. A positive imbalance makes Vzz more positive, but uneven p orbitals, which aren't counted, often outweigh it."]}, "run_times": {"this_property": ["r²SCAN single point with electric field gradients, 2 runs (11 atoms): 16 s (432 k-points) and 26 s (960 k-points) on 16 vCPUs (AMD EPYC).", "r²SCAN single point (11 atoms, 432 k-points): 25 s on 16 vCPUs (AMD EPYC).", "Together these used 18 vCPU-minutes."]}}